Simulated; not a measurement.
{"material": "amorphous SiO₂/largely crystalline HfO₂ with an oxide layer of 75% Sc and 25% V", "family": "dipole layers between amorphous silica and largely crystalline hafnia", "design": {"dopant": "V", "codopant": "Sc", "share": 75}, "added_cations_1e14_per_cm2": {"Sc": 5.44, "V": 1.81}, "method": "Learned potentials made this structure. NEP89 quenched the two films, and PET-MAD relaxed them, and then, with every mass set to 25 u, melted the middle of the stack at 5000 K, held it at 3200 K for 4.5 ps, cooled it to 1400 K in 9 ps and then to 100 K, and relaxed it. r²SCAN at 500 eV (PAW, Γ point, dipole correction) then relaxed it for up to 12 steps, towards 0.12 eV/Å. Atoms tagged 0 stayed where the potentials put them, and those tagged 2 moved as one body. The undoped stacks' and crystalline oxides' values were calculated beforehand in the DFT code, with the same PAW files. A threshold shift is the vacuum step of a blank, which is the same stack with a layer of HfO₂, less this stack's.", "check_against_measurements": "This method missed its check: for six elements, differences between mean shifts were 0.32 V off, where 0.25 was allowed and predicting no change gives 0.44. That supports a large change's direction, and not its size. The other quantities are unchecked. Measured with Sc alone, in other stacks: −0.05 V for a whole film of its oxide, with fixed charge taken out (Adachi et al., ECS Transactions 11(4), 157, 2007). No measured shift was compared for V.", "limits": "There is no silicon channel, gate metal or fixed charge, and the layer was put at the interface by hand. The potentials have no explicit long-range electrostatics. PET-MAD's energies favour large dipoles more than r²SCAN's do, so it probably exaggerates differences between layers. The slab's free faces can set its gap. The melt's height is fixed by an assumed volume for each oxide, which the added thickness mostly repeats.", "note": "This is one small glass. Its step scatters from glass to glass by 0.6 to 1.2 V, depending on the layer, so only the mean of many is a prediction. A state's shares are as the DFT code divides it among the atoms, and another division would give other shares.", "zero_of_the_shifts": "The blank only adds HfO₂ to HfO₂, which should shift nothing, yet its vacuum step lies 0.26 ± 0.05 V from that of the stack with no layer, for an unknown cause. So the zero of these shifts is unsure by about that much, and those from the blank were mostly more negative than the measured ones. This layer's mean shift is negative from the blank and positive from the stack with no layer, so the calculation doesn't show which way it moves a threshold.", "threshold_shift_of_all_cells_V": {"mean": -0.195, "standard_error": 0.083, "cells": 126, "mean_from_the_stack_with_no_layer": 0.074}, "r2SCAN": {"vacuum_step_hafnia_less_silica_eV": -1.498, "slab_gap_eV": 2.186, "highest_filled_state_shares": {"O": 0.95, "Si": 0.0, "Hf": 0.04, "Sc": 0.01, "V": 0.0}, "lowest_empty_state_shares": {"O": 0.26, "Si": 0.0, "Hf": 0.03, "Sc": 0.01, "V": 0.69}, "threshold_shift_V": 0.353, "largest_force_left_eV_per_angstrom": 0.067, "dopants": {"Sc": {"effective_coordination_number": 4.75, "oxygen_bond_angstrom": 2.058, "share_of_its_oxygens_on_Si": 0.44, "share_of_its_oxygens_on_Hf": 0.8}, "V": {"effective_coordination_number": 4.03, "oxygen_bond_angstrom": 1.756, "share_of_its_oxygens_on_Si": 0.0, "share_of_its_oxygens_on_Hf": 0.89}}, "Si_O_Si_bridges": 41, "oxygens_on_one_Si": 14, "O_O_bonds": 0}, "structure_from_the_learned_potentials": {"cell_angstrom": [10.5, 10.5, 29.0], "elements": "O O O O O O O O O Si O O Si Si O Si Si Si O O O O O O O Si O O O O O Si O O O O O O O O O O Si Si Si O Si O O O Si O O O Si Si O O Si Si Si O Si O Si Si O O Si O Si Si O Hf O O Hf Hf Hf O O Hf Hf O O O O Hf O O O O Hf Hf Hf Hf Hf O O O O Hf Hf O O O Hf O Hf O O O Hf Hf O O Hf O O Hf O Hf O O O Hf Hf O O O O O O Hf O O O O O O O O O O Sc O O O Sc Sc Sc O O Sc O O O O O V V O O O O Sc", "tags": "0110111011010100010100100010011100100001110011011111110100010000010011112111221212211112112211111122211222221222112122222212122111112212221211111111111111111111111111", "positions_angstrom": [[2.528, 2.356, 7.78], [2.722, 7.975, 10.949], [10.206, 0.569, 10.647], [9.384, 2.866, 5.507], [2.96, 2.52, 12.38], [9.708, 4.615, 12.172], [3.317, 6.209, 15.89], [5.701, 1.542, 8.165], [4.175, 2.04, 10.162], [1.541, 7.546, 9.965], [9.777, 0.232, 5.776], [0.851, 6.205, 10.611], [1.121, 2.605, 8.554], [9.995, 0.813, 12.241], [4.651, 5.591, 5.237], [5.046, 5.304, 8.391], [5.757, 1.38, 6.552], [9.757, 9.74, 9.812], [10.267, 6.33, 7.592], [8.558, 1.636, 12.389], [6.161, 8.542, 7.894], [0.676, 4.146, 8.397], [4.402, 9.124, 12.597], [8.3, 8.687, 6.225], [2.06, 7.514, 8.378], [2.782, 2.344, 6.161], [2.739, 0.131, 11.136], [6.246, 7.569, 5.452], [6.214, 5.723, 7.359], [8.366, 9.396, 10.54], [0.388, 8.654, 10.054], [9.839, 5.804, 11.105], [2.756, 3.814, 5.473], [6.211, 10.37, 6.078], [6.763, 2.255, 10.569], [10.495, 1.789, 7.712], [9.468, 9.701, 8.231], [2.093, 6.323, 6.068], [4.251, 1.66, 5.939], [4.721, 9.256, 9.946], [1.538, 2.284, 10.084], [6.669, 7.566, 10.495], [6.706, 8.83, 6.398], [8.045, 3.649, 6.093], [3.652, 9.278, 11.192], [7.048, 3.333, 13.245], [3.29, 5.213, 6.056], [7.526, 6.057, 17.359], [0.333, 2.024, 12.932], [4.736, 6.662, 9.207], [2.822, 1.756, 10.968], [5.554, 4.049, 9.239], [5.928, 1.138, 12.833], [9.028, 7.076, 11.697], [1.117, 7.121, 7.106], [7.018, 2.116, 12.144], [1.428, 1.684, 5.512], [7.371, 4.934, 5.265], [9.78, 4.975, 8.358], [4.676, 5.57, 16.445], [6.162, 5.963, 5.754], [6.855, 2.518, 6.117], [9.676, 9.382, 6.66], [8.59, 4.231, 7.533], [10.389, 1.69, 6.08], [5.602, 8.034, 9.346], [3.717, 4.89, 7.586], [0.492, 8.458, 6.415], [7.846, 8.153, 11.422], [9.09, 5.293, 9.764], [5.544, 2.456, 9.492], [7.428, 5.911, 15.74], [3.496, 9.039, 23.763], [8.326, 1.85, 19.705], [7.559, 10.27, 14.976], [4.54, 1.533, 18.017], [1.747, 2.638, 23.333], [1.747, 7.887, 23.33], [3.462, 0.832, 16.419], [6.998, 6.598, 23.699], [6.86, 2.122, 16.096], [3.496, 5.223, 22.232], [5.247, 7.886, 23.331], [3.403, 7.727, 19.514], [1.593, 1.052, 15.306], [9.943, 5.345, 17.661], [6.732, 2.971, 19.404], [0.0, 10.474, 22.232], [10.366, 2.616, 19.646], [4.692, 4.265, 17.399], [10.494, 3.789, 23.756], [5.246, 9.354, 21.943], [1.646, 1.253, 19.66], [5.191, 10.318, 19.081], [4.732, 3.352, 19.075], [9.098, 8.858, 14.521], [9.306, 3.441, 13.664], [0.011, 0.017, 20.055], [10.498, 6.599, 23.699], [3.498, 1.349, 23.705], [1.747, 4.103, 21.941], [5.185, 6.697, 19.682], [0.831, 4.136, 18.648], [8.749, 9.358, 21.939], [1.749, 1.376, 21.751], [8.75, 6.628, 21.745], [8.747, 2.636, 23.326], [10.498, 9.041, 23.757], [10.222, 9.43, 18.311], [6.994, 3.787, 23.752], [5.244, 1.374, 21.745], [6.998, 1.348, 23.696], [8.815, 6.406, 19.095], [1.489, 7.059, 19.7], [5.247, 6.626, 21.747], [6.658, 10.292, 17.387], [5.245, 2.637, 23.326], [8.746, 4.106, 21.938], [8.752, 1.378, 21.743], [10.496, 5.222, 22.231], [1.749, 6.625, 21.748], [6.997, 10.471, 22.23], [1.297, 8.294, 17.903], [3.497, 3.79, 23.758], [7.044, 5.81, 19.998], [6.996, 5.223, 22.231], [3.497, 10.472, 22.236], [0.043, 5.391, 20.107], [5.918, 5.327, 15.384], [8.602, 5.009, 15.049], [4.038, 5.041, 20.046], [3.413, 0.177, 20.081], [1.75, 9.351, 21.939], [8.748, 7.889, 23.327], [6.994, 0.326, 20.057], [3.497, 6.598, 23.703], [10.497, 1.348, 23.702], [5.244, 4.104, 21.936], [5.082, 6.813, 17.504], [6.997, 9.039, 23.756], [7.464, 8.695, 12.904], [3.671, 2.661, 15.266], [10.298, 7.387, 14.966], [0.604, 2.896, 16.968], [3.118, 7.704, 17.356], [1.301, 0.513, 17.78], [9.411, 1.89, 15.289], [6.002, 8.482, 19.179], [0.023, 5.639, 15.717], [1.986, 2.741, 14.026], [5.486, 2.332, 14.556], [8.567, 8.238, 18.072], [9.998, 9.973, 13.128], [5.845, 9.799, 13.635], [8.916, 1.09, 17.874], [2.011, 5.755, 18.313], [0.575, 4.146, 14.496], [10.175, 7.882, 19.767], [7.445, 7.53, 15.344], [0.196, 1.368, 16.328], [7.74, 0.744, 16.422], [3.978, 9.558, 17.335], [4.822, 0.384, 15.081], [9.78, 9.98, 16.233], [2.553, 2.973, 19.142], [6.788, 8.167, 17.283]]}, "structure_after_r2SCAN": {"cell_angstrom": [10.5, 10.5, 29.0], "elements": "O O O O O O O O O Si O O Si Si O Si Si Si O O O O O O O Si O O O O O Si O O O O O O O O O O Si Si Si O Si O O O Si O O O Si Si O O Si Si Si O Si O Si Si O O Si O Si Si O Hf O O Hf Hf Hf O O Hf Hf O O O O Hf O O O O Hf Hf Hf Hf Hf O O O O Hf Hf O O O Hf O Hf O O O Hf Hf O O Hf O O Hf O Hf O O O Hf Hf O O O O O O Hf O O O O O O O O O O Sc O O O Sc Sc Sc O O Sc O O O O O V V O O O O Sc", "tags": "0110111011010100010100100010011100100001110011011111110100010000010011112111221212211112112211111122211222221222112122222212122111112212221211111111111111111111111111", "positions_angstrom": [[2.528, 2.356, 7.78], [2.685, 7.944, 10.927], [10.2, 0.554, 10.612], [9.384, 2.866, 5.507], [2.993, 2.432, 12.42], [9.646, 4.582, 12.151], [3.118, 6.048, 15.689], [5.701, 1.542, 8.165], [4.176, 2.048, 10.173], [1.509, 7.51, 9.952], [9.777, 0.232, 5.776], [0.832, 6.169, 10.613], [1.121, 2.605, 8.554], [9.945, 0.774, 12.203], [4.651, 5.591, 5.237], [5.046, 5.304, 8.391], [5.757, 1.38, 6.552], [9.747, 9.719, 9.803], [10.267, 6.33, 7.592], [8.488, 1.547, 12.35], [6.161, 8.542, 7.894], [0.676, 4.146, 8.397], [4.305, 9.014, 12.593], [8.3, 8.687, 6.225], [2.06, 7.514, 8.378], [2.782, 2.344, 6.161], [2.733, 0.106, 11.1], [6.246, 7.569, 5.452], [6.214, 5.723, 7.359], [8.349, 9.381, 10.514], [0.349, 8.606, 10.049], [9.813, 5.778, 11.104], [2.756, 3.814, 5.473], [6.211, 10.37, 6.078], [6.776, 2.215, 10.502], [10.495, 1.789, 7.712], [9.468, 9.701, 8.231], [2.093, 6.323, 6.068], [4.251, 1.66, 5.939], [4.724, 9.231, 9.961], [1.548, 2.29, 10.091], [6.682, 7.511, 10.43], [6.706, 8.83, 6.398], [8.045, 3.649, 6.093], [3.618, 9.238, 11.172], [6.937, 3.245, 13.155], [3.29, 5.213, 6.056], [7.278, 5.979, 17.216], [0.257, 2.008, 12.868], [4.706, 6.659, 9.195], [2.826, 1.733, 10.967], [5.546, 4.054, 9.247], [5.852, 1.024, 12.699], [9.019, 7.068, 11.688], [1.117, 7.121, 7.106], [6.96, 2.021, 12.076], [1.428, 1.684, 5.512], [7.371, 4.934, 5.265], [9.78, 4.975, 8.358], [4.48, 5.445, 16.273], [6.162, 5.963, 5.754], [6.855, 2.518, 6.117], [9.676, 9.382, 6.66], [8.59, 4.231, 7.533], [10.389, 1.69, 6.08], [5.59, 8.016, 9.328], [3.717, 4.89, 7.586], [0.492, 8.458, 6.415], [7.83, 8.122, 11.367], [9.071, 5.296, 9.752], [5.534, 2.459, 9.477], [7.228, 5.827, 15.595], [3.226, 8.887, 23.57], [8.061, 1.721, 19.541], [7.422, 10.164, 14.909], [4.294, 1.418, 17.9], [1.477, 2.486, 23.139], [1.477, 7.735, 23.137], [3.259, 0.744, 16.278], [6.729, 6.446, 23.506], [6.574, 2.071, 15.916], [3.226, 5.071, 22.039], [4.977, 7.734, 23.138], [3.152, 7.568, 19.269], [1.425, 0.964, 15.132], [9.629, 5.163, 17.535], [6.479, 2.847, 19.275], [-0.27, 10.321, 22.038], [10.089, 2.461, 19.493], [4.516, 4.191, 17.299], [10.225, 3.637, 23.563], [4.976, 9.201, 21.75], [1.4, 1.101, 19.482], [4.937, 10.179, 18.932], [4.472, 3.227, 18.943], [8.98, 8.787, 14.4], [9.156, 3.391, 13.619], [-0.239, -0.131, 19.868], [10.228, 6.447, 23.506], [3.228, 1.197, 23.512], [1.478, 3.95, 21.748], [4.935, 6.555, 19.481], [0.555, 3.948, 18.484], [8.479, 9.205, 21.746], [1.479, 1.224, 21.558], [8.48, 6.476, 21.552], [8.477, 2.484, 23.132], [10.228, 8.888, 23.563], [10.025, 9.266, 18.146], [6.724, 3.635, 23.559], [4.974, 1.222, 21.552], [6.728, 1.195, 23.503], [8.554, 6.28, 18.931], [1.262, 6.856, 19.47], [4.977, 6.473, 21.554], [6.372, 10.222, 17.233], [4.975, 2.485, 23.133], [8.476, 3.954, 21.744], [8.482, 1.225, 21.55], [10.226, 5.07, 22.037], [1.48, 6.472, 21.554], [6.727, 10.319, 22.037], [1.071, 8.113, 17.705], [3.227, 3.638, 23.565], [6.772, 5.657, 19.818], [6.726, 5.07, 22.037], [3.227, 10.32, 22.043], [-0.2, 5.235, 19.931], [5.731, 5.211, 15.226], [8.435, 4.941, 14.944], [3.72, 4.931, 19.876], [3.141, 0.013, 19.898], [1.48, 9.199, 21.746], [8.478, 7.737, 23.134], [6.734, 0.188, 19.878], [3.227, 6.445, 23.509], [10.227, 1.196, 23.509], [4.974, 3.952, 21.743], [4.852, 6.72, 17.3], [6.728, 8.886, 23.563], [7.397, 8.665, 12.825], [3.469, 2.612, 15.242], [10.122, 7.3, 14.883], [0.375, 2.69, 16.843], [2.896, 7.589, 17.122], [1.1, 0.347, 17.613], [9.189, 1.747, 15.147], [5.751, 8.343, 19.011], [-0.123, 5.583, 15.688], [1.844, 2.738, 13.976], [5.203, 2.267, 14.33], [8.335, 8.148, 17.908], [9.95, 9.921, 13.069], [5.752, 9.72, 13.582], [8.623, 0.98, 17.693], [1.702, 5.569, 18.019], [0.406, 4.077, 14.5], [9.972, 7.72, 19.582], [7.247, 7.442, 15.195], [0.001, 1.174, 16.129], [7.448, 0.718, 16.304], [3.762, 9.439, 17.126], [4.627, 0.359, 14.91], [9.736, 9.86, 16.082], [2.294, 2.832, 18.995], [6.557, 8.095, 17.112]]}, "run_times": ["melt and quench of 2 cells with the learned potential PET-MAD, 64 runs (166 atoms): 2,687 to 6,491 s each on 4 vCPUs (AMD EPYC, Intel Xeon).", "r²SCAN relaxation, 128 runs (166 atoms): 112 to 1,077 s each on 16 vCPUs (AMD EPYC, Intel Xeon).", "HSE06 single point, 4 runs (166 atoms): 555 to 1,062 s each on 16 vCPUs (AMD EPYC, Intel Xeon)."]}